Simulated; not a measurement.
{"material": "amorphous Si₅₁Mg₄₀Ta₉ oxide", "family": "silicate, aluminate and oxynitride glasses", "design": {"Al": 0, "Mg": 40, "Sr": 0, "La": 0, "Y": 0, "Sc": 0, "Ta": 9, "Ti": 0, "nitrogen": 0}, "nominal_atomic_percent": {"Si": 19.28, "Mg": 15.12, "Ta": 3.4, "O": 62.19}, "method": "A learned potential (a NEP fitted to r²SCAN) cooled 16 melts of about 400 atoms from 3861 K at 7 K/ps in LAMMPS. Anions were kept from pairing in the melts, and any percentage of N in the name is of the anions. The densities and neighbours are the potential's, at 300 K, over the 16 that stayed amorphous. The mean coordination counts the anions around a cation, which lie within 2.7 Å of Mg, 2.1 Å of Si and 2.6 Å of Ta. The neighbours are counted in the same way. The rest are means over small cells, which the potential quenched faster. r²SCAN in the DFT code relaxed the atoms without spin, in a cell whose volume the potential had set, and HSE06 was run on the result. A gap lies between a cell's highest filled and lowest empty levels at Γ, so tail and defect states count. The formation energy is from the elements' crystals and O₂ and N₂ molecules, with no correction. The quench is many orders of magnitude faster than any real melt's, and the glass has no hydrogen or pores, so a deposited film may be denser or lighter. This composition may crystallise or unmix when it is really melted.", "check_against_measurements": {"summary": "This method's density was compared with 56 measurements on bulk silicate, aluminate and oxynitride glasses, of which 23 were new after the potential's last refit. It was 4% low on average and 11% low at worst, in the only glass with Ta, and a change between two glasses was off by 3.7% (root mean square). Only one glass had Ti, and every one with nitrogen also had Mg, Sr, Sc, Y or La. The number density is the same quantity over the known mean mass, so it has the same errors. No deposited film was compared, and nor was any gap, formation energy or coordination number.", "properties": {"density": {"bar": "met", "least_change_taken_as_resolved": "8%"}, "number density": {"bar": "met", "least_change_taken_as_resolved": "8%"}}}, "density_g_per_cm3": {"mean": 3.161, "standard_error": 0.014}, "atoms_per_nm3": {"mean": 75.542, "standard_error": 0.243}, "mean_coordination": {"mean": 4.453, "standard_error": 0.01}, "formation_energy_ev_per_atom": {"mean": -2.918, "standard_error": 0.004}, "r2scan_gap_ev": {"mean": 4.32, "standard_error": 0.113}, "hse06_gap_ev": {"mean": 5.463, "standard_error": 0.105}, "each_glass_density_g_per_cm3": [3.182, 3.097, 3.181, 3.138, 3.258, 3.171, 3.059, 3.125, 3.2, 3.14, 3.221, 3.097, 3.219, 3.097, 3.183, 3.208], "neighbours": {"Mg": {"O": {"number": 4.772, "distance_angstrom": 2.084}}, "Si": {"O": {"number": 4.008, "distance_angstrom": 1.633}}, "Ta": {"O": {"number": 5.56, "distance_angstrom": 1.992}}}, "small_cells": {"asked": 6, "relaxed": 6, "with_hse06": 6, "whose_relaxation_ended_early": 0, "with_crystalline_order": 0}, "run_times": ["a learned potential's quench at 7 K/ps in LAMMPS, 4 melts to a run, 4 runs (400 to 402 atoms): 4,869 to 4,995 s each on 4 vCPUs (AMD EPYC).", "a learned potential's quench of 6 small cells in LAMMPS (79 atoms): 260 s on 4 vCPUs (Intel Xeon).", "r²SCAN relaxation, 6 runs (79 to 83 atoms): 21 to 99 s each on 16 vCPUs (AMD EPYC, Intel Xeon).", "r²SCAN single point, 6 runs (79 to 83 atoms): 5 to 10 s each on 16 vCPUs (AMD EPYC, Intel Xeon).", "HSE06 single point, 6 runs (79 to 83 atoms): 15 to 30 s each on 16 vCPUs (AMD EPYC)."]}